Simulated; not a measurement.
{"series": "W adatoms at steps of Pd", "what_changes": "the step", "about": "These values are gathered from the members' own records, and the series may have further members that aren't given here. A pair of members is compared in the methods that have both. The methods disagree on it if two put it in opposite orders, each by more than any stated margin, and it's otherwise too close to tell if one is within that margin. Signs are counted likewise. A percentage is null where the mean size is within the margin. Agreement between methods doesn't show that they're right.", "quantities": [{"quantity": "adsorption energy at the step's foot, in eV", "methods_and_checks": ["Plane-wave PAW in the DFT code. Sites and paths were searched on a learned potential that was corrected to each member's first method, and were converged in every semilocal one, while any hybrid's values are single points. The steps lie only four to six rows apart, and wider terraces weren't tried. That, the slab's thinness and its k-mesh can each move a small value by a large part of itself. An adsorption energy is from the clean slab and the free atom, and is negative where the atom binds. Against 26 measured adsorption energies of metal atoms, nearly all on metals, r²SCAN+rVV10's median error is 26% (0.53 eV; always guessing the measured median gives 15%), and it binds too strongly in 21. That misses our mark of 10%."], "members": [{"member": "a B step (with a triangular microfacet) of Pd(111)", "note": "Its own record lists a doubt, and the adatom is only metastable on the surface.", "PBEsol": -7.972, "r²SCAN+rVV10": -6.833, "RPBE": -6.303}, {"member": "a close-packed step of Pd(100)", "note": "Its own record lists a doubt, and the adatom is only metastable on the surface.", "PBEsol": -8.111, "r²SCAN+rVV10": -7.024, "RPBE": -6.549}, {"member": "an A step (with a square microfacet) of Pd(111)", "note": "Its own record lists a doubt, and the adatom is only metastable on the surface.", "PBEsol": -8.062, "r²SCAN+rVV10": -6.935, "RPBE": -6.417}], "agreement": {"margin": 0.02, "all methods": {"on_each_member's_sign": {"agree": 3, "disagree": 0}, "on_each_pair's_order": {"agree": 3, "disagree": 0}}, "r²SCAN+rVV10 against PBEsol": {"on_each_member's_sign": {"agree": 3, "disagree": 0}, "on_each_pair's_order": {"agree": 3, "disagree": 0}, "mean_difference": 1.12, "mean_absolute_difference_as_percent_of_the_mean_size": 13.9, "mean_absolute_difference_in_changes_between_members_as_percent_of_their_mean_size": 37.4}, "RPBE against PBEsol": {"on_each_member's_sign": {"agree": 3, "disagree": 0}, "on_each_pair's_order": {"agree": 3, "disagree": 0}, "mean_difference": 1.63, "mean_absolute_difference_as_percent_of_the_mean_size": 20.2, "mean_absolute_difference_in_changes_between_members_as_percent_of_their_mean_size": 77.0}}}, {"quantity": "barrier for hopping along the step's foot, in eV", "methods_and_checks": ["Plane-wave PAW in the DFT code. Sites and paths were searched on a learned potential that was corrected to each member's first method, and were converged in every semilocal one, while any hybrid's values are single points. The steps lie only four to six rows apart, and wider terraces weren't tried. That, the slab's thinness and its k-mesh can each move a small value by a large part of itself. A barrier for hopping is the highest saddle on the lowest route that was found from the adatom's lowest site to a copy of it, less that site's energy. Against 5 measured barriers along steps, r²SCAN+rVV10's median error is 35% (0.27 eV), and against 10 measured Ehrlich–Schwoebel barriers it is 0.15 eV (120% of their mean size), with 0.68 eV the worst. PBEsol's are 39% and 136%, and RPBE's 30% and 98%. Always guessing the median measured value would err by 18% and 0.05 eV (44%), so both miss our marks. It was noticed afterwards that one measured descent probably counts from a trap at the step's brink. Counted so, r²SCAN+rVV10's median error falls to 0.10 eV (85%), which still misses. Real steps have kinks, at which descent can be easier."], "members": [{"member": "a close-packed step of Pd(100)", "note": "Its own record lists a doubt, and the adatom is only metastable on the surface.", "PBEsol": 1.161, "r²SCAN+rVV10": 1.188, "RPBE": 1.185}, {"member": "an A step (with a square microfacet) of Pd(111)", "note": "Its own record lists a doubt, and the adatom is only metastable on the surface.", "PBEsol": 0.984, "r²SCAN+rVV10": 1.008, "RPBE": 0.928}], "agreement": {"margin": 0.02, "all methods": {"on_each_member's_sign": {"agree": 2, "disagree": 0}, "on_each_pair's_order": {"agree": 1, "disagree": 0}}, "r²SCAN+rVV10 against PBEsol": {"on_each_member's_sign": {"agree": 2, "disagree": 0}, "on_each_pair's_order": {"agree": 1, "disagree": 0}, "mean_difference": 0.0255, "mean_absolute_difference_as_percent_of_the_mean_size": 2.4, "mean_absolute_difference_in_changes_between_members_as_percent_of_their_mean_size": 1.7}, "RPBE against PBEsol": {"on_each_member's_sign": {"agree": 2, "disagree": 0}, "on_each_pair's_order": {"agree": 1, "disagree": 0}, "mean_difference": -0.016, "mean_absolute_difference_as_percent_of_the_mean_size": 3.7, "mean_absolute_difference_in_changes_between_members_as_percent_of_their_mean_size": 45.2}}}]}